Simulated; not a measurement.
{"series": "The Si vacancy on LuSi (CrB type)", "what_changes": "the face", "about": "These values are gathered from the members' own records, and the series may have further members that aren't given here. A pair of members is compared in the methods that have both. The methods disagree on it if two put it in opposite orders, each by more than any stated margin, and it's otherwise too close to tell if one is within that margin. Signs are counted likewise. A percentage is null where the mean size is within the margin. Agreement between methods doesn't show that they're right.", "quantities": [{"quantity": "its migration barrier in the easiest direction, in eV", "methods_and_checks": ["Plane-wave DFT, on the structures of each member's meta-GGA, which began from a learned potential's search. PBEsol and RPBE are single points. A migration barrier is the highest saddle of the lowest route found on which the defect advances without end, over the lowest form that has the same atoms, which needn't lie on that route. The faces are bare and relaxed, and are ideal cuts unless a note says otherwise. A plane's energy here is the mean of an ideal cut's two sides, so a single face of another plane can be lower. This method missed its lab check. The main method differed from 11 measured barriers of a metal's own adatom, on faces of Al, Cu, Ir, Rh and W, by 22% on average (9 too high), and gave no value for 1 more. Our limit for passing is 20%. Vacancies, formation energies and compounds' faces are unchecked."], "members": [{"member": "(001)", "note": "Its cell has 60 sites. Some of its structures, but not all, have moments on the slab's held underside, and their magnetism lowers them by up to 0.05 eV in r²SCAN. So that much of its energies' differences may not be the defect's own. In r²SCAN the Si adatom on (001) forms for under 0.15 eV, so in equilibrium this face wouldn't stay as it was cut.", "r²SCAN": 1.32, "PBEsol": 1.39, "RPBE": 1.17}, {"member": "(010)", "note": "Its cell has 64 sites. The search found other magnetic states, lower by up to 0.10 eV in r²SCAN. Their energies are used, but their structures weren't relaxed again. r²SCAN tends to overstate metals' magnetism. In r²SCAN the Si adatom on (010) forms for under 0.15 eV, so in equilibrium this face wouldn't stay as it was cut.", "r²SCAN": 2.67, "PBEsol": 2.96, "RPBE": 2.42}, {"member": "(110)"}]}, {"quantity": "its activation energy in the easiest direction, with its effective formation from the bulk at the exact composition, in eV", "methods_and_checks": ["Plane-wave DFT, on the structures of each member's meta-GGA, which began from a learned potential's search. PBEsol and RPBE are single points. A migration barrier is the highest saddle of the lowest route found on which the defect advances without end, over the lowest form that has the same atoms, which needn't lie on that route. The faces are bare and relaxed, and are ideal cuts unless a note says otherwise. A plane's energy here is the mean of an ideal cut's two sides, so a single face of another plane can be lower. This method missed its lab check. The main method differed from 11 measured barriers of a metal's own adatom, on faces of Al, Cu, Ir, Rh and W, by 22% on average (9 too high), and gave no value for 1 more. Our limit for passing is 20%. Vacancies, formation energies and compounds' faces are unchecked."], "members": [{"member": "(001)", "note": "Its cell has 60 sites. Some of its structures, but not all, have moments on the slab's held underside, and their magnetism lowers them by up to 0.05 eV in r²SCAN. So that much of its energies' differences may not be the defect's own. In r²SCAN the Si adatom on (001) forms for under 0.15 eV, so in equilibrium this face wouldn't stay as it was cut.", "r²SCAN": 2.29, "PBEsol": 2.36, "RPBE": 2.09}, {"member": "(010)", "note": "Its cell has 64 sites. The search found other magnetic states, lower by up to 0.10 eV in r²SCAN. Their energies are used, but their structures weren't relaxed again. r²SCAN tends to overstate metals' magnetism. In r²SCAN the Si adatom on (010) forms for under 0.15 eV, so in equilibrium this face wouldn't stay as it was cut.", "r²SCAN": 4.27, "PBEsol": 4.76, "RPBE": 3.86}, {"member": "(110)"}]}]}